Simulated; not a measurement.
{"material": "amorphous SiO₂/largely crystalline HfO₂ with an oxide layer of Te", "family": "dipole layers between amorphous silica and largely crystalline hafnia", "design": {"dopant": "Te", "codopant": null, "share": 50}, "added_cations_1e14_per_cm2": {"Te": 7.26}, "method": "Learned potentials made this structure. NEP89 quenched the two films, and PET-MAD relaxed them, and then, with every mass set to 25 u, melted the middle of the stack at 5000 K, held it at 3200 K for 4.5 ps, cooled it to 1400 K in 9 ps and then to 100 K, and relaxed it. r²SCAN at 500 eV (PAW, Γ point, dipole correction) then relaxed it for up to 12 steps, towards 0.12 eV/Å. Atoms tagged 0 stayed where the potentials put them, and those tagged 2 moved as one body. The undoped stacks' and crystalline oxides' values were calculated beforehand in the DFT code, with the same PAW files. A threshold shift is the vacuum step of a blank, which is the same stack with a layer of HfO₂, less this stack's.", "check_against_measurements": "This method missed its check: for six elements, differences between mean shifts were 0.32 V off, where 0.25 was allowed and predicting no change gives 0.44. That supports a large change's direction, and not its size. The other quantities are unchecked. No measured shift was compared for Te.", "limits": "There is no silicon channel, gate metal or fixed charge, and the layer was put at the interface by hand. The potentials have no explicit long-range electrostatics. PET-MAD's energies favour large dipoles more than r²SCAN's do, so it probably exaggerates differences between layers. The slab's free faces can set its gap. The melt's height is fixed by an assumed volume for each oxide, which the added thickness mostly repeats.", "note": "This is one small glass. Its step scatters from glass to glass by 0.6 to 1.2 V, depending on the layer, so only the mean of many is a prediction. A state's shares are as the DFT code divides it among the atoms, and another division would give other shares.", "zero_of_the_shifts": "The blank only adds HfO₂ to HfO₂, which should shift nothing, yet its vacuum step lies 0.26 ± 0.05 V from that of the stack with no layer, for an unknown cause. So the zero of these shifts is unsure by about that much, and those from the blank were mostly more negative than the measured ones.", "threshold_shift_of_all_cells_V": {"mean": -0.907, "standard_error": 0.072, "cells": 128, "mean_from_the_stack_with_no_layer": -0.642}, "r2SCAN": {"vacuum_step_hafnia_less_silica_eV": 0.355, "slab_gap_eV": 2.006, "highest_filled_state_shares": {"O": 0.96, "Si": 0.0, "Hf": 0.04, "Te": 0.0}, "lowest_empty_state_shares": {"O": 0.44, "Si": 0.03, "Hf": 0.04, "Te": 0.49}, "threshold_shift_V": -1.353, "largest_force_left_eV_per_angstrom": 0.103, "dopants": {"Te": {"effective_coordination_number": 3.21, "oxygen_bond_angstrom": 1.917, "share_of_its_oxygens_on_Si": 0.16, "share_of_its_oxygens_on_Hf": 0.8}}, "Si_O_Si_bridges": 44, "oxygens_on_one_Si": 8, "O_O_bonds": 0}, "structure_from_the_learned_potentials": {"cell_angstrom": [10.5, 10.5, 30.0], "elements": "O O Si Si Si Si O Si O O O Si O O O O O O O O Si Si Si Si O O O O O O O Si O O O O O O Si O Si O O O Si Si Si Si O O Si Si Si O O O Si O O O O O O Si Si Si O O O O O O Hf O O O Hf O Hf O O Hf Hf O Hf O O O O Hf O Hf Hf O O O O O O O O O O O O O O O O Hf O O Hf Hf O Hf O O O O Hf Hf Hf O Hf Hf Hf Hf O O O O O O Hf O O O O Hf Hf O O Hf Te O O O O O O Te Te O Te O O Te O O O O O Te O O Te Te", "tags": "010000111110011101010010010000100010011011011011111011111011000100110000112111222221222122211122112221212111111212222112121212211211222112112121111111111111111111111111", "positions_angstrom": [[1.488, 1.186, 6.884], [3.756, 1.568, 9.728], [5.208, 3.607, 6.228], [2.001, 6.512, 8.449], [0.108, 1.765, 7.578], [2.524, 10.424, 6.658], [8.51, 4.398, 11.86], [8.391, 0.818, 12.103], [3.863, 2.228, 12.258], [5.751, 9.114, 12.661], [7.618, 1.84, 13.056], [10.142, 4.735, 7.878], [2.964, 9.984, 8.177], [9.254, 8.678, 10.468], [4.461, 9.644, 10.305], [8.316, 9.887, 12.945], [0.076, 7.246, 5.084], [8.537, 7.102, 12.559], [6.92, 10.474, 6.096], [6.462, 10.4, 14.805], [5.449, 0.636, 6.43], [6.545, 5.991, 6.369], [4.119, 5.675, 11.356], [3.738, 6.014, 6.093], [5.057, 3.62, 7.844], [6.763, 4.021, 9.9], [7.717, 6.801, 5.613], [5.443, 2.107, 5.751], [2.614, 6.814, 5.26], [1.752, 9.341, 5.726], [2.174, 7.324, 9.825], [5.653, 4.68, 8.907], [9.348, 0.839, 7.069], [1.266, 7.563, 7.452], [6.706, 8.481, 10.323], [9.539, 5.99, 7.058], [3.376, 6.123, 7.678], [4.661, 7.194, 11.445], [8.187, 4.679, 10.25], [9.103, 8.836, 6.199], [5.35, 8.615, 11.166], [0.112, 1.506, 9.185], [10.342, 3.314, 7.098], [9.88, 1.377, 11.773], [4.183, 3.445, 13.317], [9.23, 7.217, 6.013], [2.882, 1.838, 11.057], [6.962, 9.352, 13.688], [4.462, 5.151, 9.876], [9.27, 4.22, 9.167], [0.589, 1.568, 10.727], [4.172, 0.146, 9.055], [1.578, 6.845, 11.252], [1.911, 2.171, 16.163], [8.122, 6.293, 10.133], [0.042, 6.401, 11.044], [9.13, 7.175, 11.024], [7.96, 9.428, 8.293], [1.599, 2.879, 10.866], [7.786, 0.401, 10.62], [6.523, 4.466, 5.802], [3.907, 4.44, 5.665], [3.986, 0.092, 5.91], [7.919, 9.452, 9.889], [1.427, 7.761, 5.836], [8.323, 10.082, 6.867], [4.769, 4.738, 12.482], [2.531, 5.609, 11.631], [5.176, 6.732, 5.902], [1.083, 5.178, 8.489], [6.45, 5.825, 8.02], [5.37, 0.556, 8.05], [7.744, 1.569, 20.864], [0.101, 5.638, 18.615], [7.492, 4.282, 23.094], [5.58, 7.891, 19.95], [3.677, 1.582, 17.444], [9.458, 2.785, 21.132], [7.493, 8.063, 24.472], [0.498, 6.817, 22.891], [3.993, 4.288, 23.103], [5.743, 5.399, 23.377], [3.991, 8.066, 24.478], [0.188, 4.149, 16.239], [5.743, 0.155, 23.385], [0.493, 4.287, 23.103], [9.242, 1.518, 24.865], [5.655, 5.729, 21.213], [2.242, 1.522, 24.873], [3.992, 2.818, 24.496], [5.743, 1.52, 24.863], [9.374, 4.334, 19.903], [7.413, 6.756, 20.57], [1.002, 3.534, 20.069], [2.243, 9.215, 24.909], [2.243, 3.967, 24.916], [2.719, 3.646, 17.847], [7.393, 3.318, 19.922], [9.239, 3.963, 24.914], [0.496, 9.541, 23.093], [3.985, 1.569, 22.91], [6.803, 8.694, 17.416], [2.241, 6.772, 24.856], [9.05, 3.524, 17.983], [7.491, 1.565, 22.908], [7.069, 4.657, 16.509], [1.74, 5.955, 14.316], [3.013, 8.593, 20.139], [7.417, 0.945, 18.849], [7.077, 2.751, 17.98], [9.318, 0.326, 21.171], [3.981, 6.817, 22.892], [6.546, 9.585, 19.339], [0.495, 8.065, 24.477], [5.745, 9.21, 24.904], [2.243, 0.16, 23.39], [7.493, 9.537, 23.086], [1.9, 8.852, 14.972], [7.983, 5.765, 18.84], [3.991, 9.542, 23.093], [9.061, 5.299, 16.877], [0.493, 2.818, 24.497], [6.757, 1.829, 14.915], [9.244, 6.768, 24.845], [2.214, 4.512, 15.846], [9.243, 5.398, 23.377], [2.242, 5.405, 23.381], [4.017, 6.925, 20.832], [3.154, 0.017, 16.33], [5.746, 3.964, 24.915], [4.236, 5.12, 16.036], [1.888, 0.212, 21.281], [5.741, 6.77, 24.843], [0.494, 1.57, 22.91], [7.493, 2.816, 24.493], [3.14, 6.024, 18.962], [5.364, 3.97, 18.406], [9.242, 9.208, 24.903], [8.06, 8.512, 20.009], [0.422, 1.449, 20.588], [9.244, 0.154, 23.386], [1.761, 6.5, 16.703], [7.491, 6.811, 22.889], [10.308, 2.141, 16.865], [8.233, 8.895, 16.288], [4.652, 10.493, 18.589], [5.572, 1.929, 16.742], [8.278, 2.029, 16.205], [2.857, 3.658, 14.173], [7.386, 8.083, 14.686], [1.825, 0.551, 11.187], [0.818, 7.541, 14.174], [7.747, 5.492, 13.297], [0.008, 1.325, 18.614], [2.823, 4.006, 19.802], [1.561, 7.986, 12.412], [2.723, 1.416, 19.279], [5.5, 5.508, 17.341], [2.494, 5.492, 21.198], [0.113, 0.407, 15.698], [9.228, 7.333, 16.648], [8.972, 5.264, 14.642], [6.196, 0.193, 21.091], [1.877, 0.409, 14.983], [9.054, 5.691, 21.256], [5.432, 3.063, 14.228], [1.448, 6.96, 18.449], [3.608, 10.458, 20.331]]}, "structure_after_r2SCAN": {"cell_angstrom": [10.5, 10.5, 30.0], "elements": "O O Si Si Si Si O Si O O O Si O O O O O O O O Si Si Si Si O O O O O O O Si O O O O O O Si O Si O O O Si Si Si Si O O Si Si Si O O O Si O O O O O O Si Si Si O O O O O O Hf O O O Hf O Hf O O Hf Hf O Hf O O O O Hf O Hf Hf O O O O O O O O O O O O O O O O Hf O O Hf Hf O Hf O O O O Hf Hf Hf O Hf Hf Hf Hf O O O O O O Hf O O O O Hf Hf O O Hf Te O O O O O O Te Te O Te O O Te O O O O O Te O O Te Te", "tags": "010000111110011101010010010000100010011011011011111011111011000100110000112111222221222122211122112221212111111212222112121212211211222112112121111111111111111111111111", "positions_angstrom": [[1.488, 1.186, 6.884], [3.79, 1.591, 9.704], [5.208, 3.607, 6.228], [2.001, 6.512, 8.449], [0.108, 1.765, 7.578], [2.524, 10.424, 6.658], [8.551, 4.489, 11.861], [8.46, 0.881, 12.074], [3.939, 2.342, 12.216], [5.771, 9.197, 12.696], [7.741, 1.934, 13.025], [10.142, 4.735, 7.878], [2.964, 9.984, 8.177], [9.312, 8.725, 10.44], [4.492, 9.673, 10.309], [8.35, 9.953, 12.905], [0.076, 7.246, 5.084], [8.57, 7.183, 12.543], [6.92, 10.474, 6.096], [6.576, 10.56, 14.794], [5.449, 0.636, 6.43], [6.545, 5.991, 6.369], [4.17, 5.736, 11.353], [3.738, 6.014, 6.093], [5.057, 3.62, 7.844], [6.779, 4.065, 9.909], [7.717, 6.801, 5.613], [5.443, 2.107, 5.751], [2.614, 6.814, 5.26], [1.752, 9.341, 5.726], [2.199, 7.335, 9.812], [5.653, 4.68, 8.907], [9.348, 0.839, 7.069], [1.266, 7.563, 7.452], [6.763, 8.551, 10.381], [9.539, 5.99, 7.058], [3.376, 6.123, 7.678], [4.713, 7.25, 11.436], [8.202, 4.734, 10.258], [9.103, 8.836, 6.199], [5.393, 8.679, 11.2], [0.155, 1.511, 9.181], [10.342, 3.314, 7.098], [9.964, 1.401, 11.76], [4.313, 3.529, 13.299], [9.23, 7.217, 6.013], [2.946, 1.909, 11.041], [7.004, 9.461, 13.698], [4.476, 5.185, 9.872], [9.268, 4.236, 9.168], [0.662, 1.599, 10.714], [4.172, 0.146, 9.055], [1.626, 6.883, 11.262], [2.186, 2.403, 16.233], [8.179, 6.348, 10.106], [0.088, 6.451, 11.059], [9.178, 7.228, 11.018], [7.96, 9.428, 8.293], [1.651, 2.924, 10.824], [7.863, 0.471, 10.582], [6.523, 4.466, 5.802], [3.907, 4.44, 5.665], [3.986, 0.092, 5.91], [7.97, 9.5, 9.892], [1.427, 7.761, 5.836], [8.323, 10.082, 6.867], [4.875, 4.826, 12.464], [2.583, 5.645, 11.628], [5.176, 6.732, 5.902], [1.083, 5.178, 8.489], [6.45, 5.825, 8.02], [5.37, 0.556, 8.05], [7.972, 1.87, 20.889], [0.383, 5.902, 18.603], [7.718, 4.573, 23.1], [5.84, 8.162, 19.937], [3.962, 1.822, 17.501], [9.684, 3.061, 21.126], [7.718, 8.354, 24.479], [0.723, 7.107, 22.898], [4.218, 4.578, 23.11], [5.968, 5.689, 23.383], [4.216, 8.356, 24.485], [0.447, 4.384, 16.209], [5.968, 0.445, 23.392], [0.718, 4.577, 23.109], [9.468, 1.808, 24.872], [5.871, 6.012, 21.198], [2.467, 1.812, 24.879], [4.218, 3.108, 24.503], [5.968, 1.81, 24.869], [9.632, 4.604, 19.896], [7.658, 7.01, 20.569], [1.26, 3.79, 20.12], [2.468, 9.505, 24.916], [2.468, 4.257, 24.922], [2.919, 3.955, 17.894], [7.636, 3.591, 19.881], [9.464, 4.253, 24.921], [0.721, 9.831, 23.099], [4.21, 1.859, 22.916], [7.078, 8.97, 17.418], [2.466, 7.062, 24.863], [9.314, 3.758, 17.958], [7.716, 1.855, 22.914], [7.302, 4.907, 16.486], [2.202, 6.202, 14.316], [3.279, 8.917, 20.122], [7.705, 1.194, 18.858], [7.36, 2.957, 17.971], [9.535, 0.609, 21.167], [4.206, 7.107, 22.899], [6.833, 9.841, 19.369], [0.72, 8.355, 24.484], [5.97, 9.501, 24.911], [2.468, 0.451, 23.397], [7.718, 9.828, 23.093], [2.332, 9.145, 14.759], [8.254, 6.015, 18.811], [4.216, 9.832, 23.099], [9.301, 5.521, 16.862], [0.718, 3.108, 24.504], [6.953, 1.971, 14.927], [9.469, 7.058, 24.851], [2.471, 4.724, 15.865], [9.468, 5.688, 23.383], [2.468, 5.695, 23.388], [4.269, 7.232, 20.838], [3.435, 0.266, 16.36], [5.971, 4.254, 24.922], [4.497, 5.288, 16.025], [2.115, 0.472, 21.283], [5.966, 7.06, 24.85], [0.72, 1.86, 22.917], [7.718, 3.106, 24.5], [3.401, 6.343, 18.939], [5.581, 4.123, 18.356], [9.467, 9.498, 24.909], [8.333, 8.756, 20.025], [0.649, 1.708, 20.614], [9.469, 0.445, 23.392], [1.98, 6.786, 16.671], [7.716, 7.101, 22.895], [10.572, 2.365, 16.864], [8.429, 9.084, 16.208], [4.926, 10.804, 18.624], [5.851, 2.121, 16.725], [8.537, 2.225, 16.156], [3.017, 3.768, 14.19], [7.458, 8.225, 14.715], [1.908, 0.612, 11.2], [1.212, 7.745, 14.261], [7.878, 5.576, 13.341], [0.262, 1.59, 18.614], [3.057, 4.301, 19.842], [1.647, 8.049, 12.386], [2.958, 1.66, 19.287], [5.726, 5.69, 17.352], [2.718, 5.792, 21.161], [0.446, 0.601, 15.704], [9.414, 7.539, 16.585], [9.194, 5.405, 14.589], [6.456, 0.452, 21.085], [2.2, 0.689, 15.003], [9.282, 5.943, 21.245], [5.577, 3.12, 14.172], [1.705, 7.237, 18.432], [3.848, 10.761, 20.369]]}, "run_times": ["melt and quench of 2 cells with the learned potential PET-MAD, 64 runs (168 atoms): 2,813 to 6,024 s each on 4 vCPUs (AMD EPYC, Intel Xeon).", "r²SCAN relaxation, 128 runs (168 atoms): 122 to 810 s each on 16 vCPUs (AMD EPYC, Intel Xeon).", "HSE06 single point, 4 runs (168 atoms): 427 to 714 s each on 16 vCPUs (AMD EPYC, Intel Xeon)."]}